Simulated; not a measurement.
{"title": "SF₆ breaking its S–F bond, on bare Ag(111)", "sort": "an etchant's dissociation", "process": "chemical etching, by neutral molecules or atoms in a vacuum, with no ions, light or solvent", "equation": "the surface + SF₆(g) → 3 F (each on 2 Ag) + SF₃ (near the surface, with no covalent bond to it), where the SF₃ is held as a cation, with a Bader charge of +0.6", "notation": "A star marks an atom that is bound to the rest of the solid, a dot a dangling bond, and (g) one molecule or atom in the gas.", "surface": "bare Ag(111).", "molecules": ["SF₆, sulfur hexafluoride"], "series": [{"series": "A molecule breaks one of its bonds on a bare surface (the surface: bare Ag(111))", "what_changes": "the etchant", "here": "SF₆"}, {"series": "A molecule breaks one of its bonds on a bare surface (the etchant: SF₆)", "what_changes": "the surface and its site", "here": "bare Ag(111)"}], "method": {"slab": "The slab was cut from the bulk crystal, with 4 atomic layers. The lowest 2 are held at the bulk's places. For this record DFT relaxed all but the 32 held atoms of the slab's 64 (Ag₆₄), in a periodic cell of 11.53 by 11.53 Å at 120° (1.15 nm²) that is 27.5 Å high.", "dft": "Plane-wave PAW DFT, with a cutoff of 570 eV (around which the plane waves fade out), a 4×4 mesh of k-points shifted from Γ by 0.5 and 0.5 of a step, Gaussian smearing of 0.2 eV and a dipole correction. Each gas is one molecule in a box, at the same cutoff. Structures were converged on r²SCAN+rVV10's own forces, to 0.03 eV/Å unless a doubt says otherwise, by our optimiser, in which a learned potential only chooses the next point. Each energy is then a single point with a search for lower electronic states, magnetic ones included. The values in rev-vdW-DF2 and RPBE are such single points on r²SCAN+rVV10's structures, and not those methods' own minima or saddles. RPBE has no dispersion term, so can put a state that dispersion binds, as it does a large adsorbed molecule, far too high.", "search": "Paths were searched with the potential PET-MAD (PET-MAD-S 1.6, learned from r²SCAN without spin), with D3(BJ) added. From 2 choices of reacting atoms it relaxed 95 poses with the bonds half made, tried to climb from 4 of them to saddles, and drove the bonds from 10 other starts, and found 7 paths, repeats included. The choices were of these sorts: with only F drawn to Ag; with F drawn to Ag and S to Ag. 4 of the lowest paths were then tried in DFT. The record gives one that runs downhill from the gas if there is one, and otherwise the lowest, preferring those without side reactions. Each saddle has a negative curvature in DFT, and was followed down on both sides. A lower path, or another reaction altogether, may exist. Any barrier between the gas and the path's start wasn't searched for in DFT. Beside those counts, a second search from 21 new starts, with another learned potential, offered DFT no further path. The lowest product was sought from poses of the whole gas, and then by 1115 relaxations in another learned potential, with the fragments set down at random sites or as in like cases' products. DFT relaxed 7 of the forms that those searches gave. The times that are listed leave out those searches' runs on the potentials.", "zero_point_terms": "They are harmonic, from the vibrations of 8 atoms at and around the reacting bonds, with all the others held.", "warnings": "The optimiser's points go through the program's interface for dynamics, which can warn of a trajectory's energy whenever the search jumps to an unrelated structure. A real change of electronic state at a given structure shows against its single point, and is then listed as a doubt."}, "known_errors": ["This sort of step hasn't been checked against measurements. Where 17 saddles from the same search were set against experiments, mostly for small molecules on silicon and metals, r²SCAN+rVV10's energy from the gas was off by 0.38 eV on average (70% of their mean size), and too low in 16. In a related check of 14 measured bonds of H, O, Cl and I atoms to metals, r²SCAN+rVV10 overbound by a mean 12% (28% in the four with a halogen), where RPBE erred by 5%.", "In a random 44 steps with a whole barrier, a harder search from another seed moved that by a mean 0.04 eV (3%), and lowered no highest saddle by over 0.05 eV, but in two it found only a barrier 0.3 or 0.5 eV (5 or 48%) higher. Of eight with a partial or stray path, it lowered one by 1.05 eV (75% of those barriers' mean). Of 11 with no barrier, it gave a saddle in one. ", "Energies are electronic ones, extrapolated to no smearing, with no zero-point, thermal or entropy terms and no spin–orbit coupling. They hold for this slab and coverage, and the slab's size wasn't varied for this case."], "doubts": ["Some of these results are doubtful; see the notes after them."], "reacting_bonds": {"mechanism_searched": "One S–F bond parts. The halves were drawn towards open atoms of the surface, but are free to end anywhere, or to part further.", "site_and_mechanism": "with only F drawn to Ag", "bonds_to_break": ["F66–S65"], "pairs_that_the_search_drew_together": ["Ag49–F66"]}, "outcome": "One saddle was found on the path. The lowest product found with the same fragments as the path's end is 3 F (each on 3 Ag) + SF₃ (on 1 Ag). A separate search gave no usable product with just one of the gas's bonds parted.", "values": [{"quantity": "barrier", "definition": "The energy of the saddle less that of the path's start.", "eV": {"r²SCAN+rVV10": 0.44, "rev-vdW-DF2": 0.2, "RPBE": 0.41}, "agreement": "The slab's 2 methods with dispersion span 0.24 eV, or 55% of r²SCAN+rVV10's value.", "zero_point_term_to_add_eV": {"r²SCAN+rVV10": -0.17}}, {"quantity": "saddle's energy from the gas", "definition": "The energy of the saddle less that of the reactants apart. It's negative where the saddle lies below the gas's level.", "eV": {"r²SCAN+rVV10": 0.17, "rev-vdW-DF2": 0.03, "RPBE": 0.58}, "agreement": "The slab's 2 methods with dispersion agree on the sign, and span 0.14 eV, or 82% of r²SCAN+rVV10's value. RPBE, without dispersion, has the same sign as r²SCAN+rVV10.", "zero_point_term_to_add_eV": {"r²SCAN+rVV10": -0.17}}, {"quantity": "reverse barrier", "definition": "The energy of the saddle less that of the path's end.", "eV": {"r²SCAN+rVV10": 1.91, "rev-vdW-DF2": 1.62, "RPBE": 1.33}, "agreement": "The slab's 2 methods with dispersion span 0.29 eV, or 15% of r²SCAN+rVV10's value.", "zero_point_term_to_add_eV": {"r²SCAN+rVV10": 0.02}}, {"quantity": "largest rise", "definition": "Each method's own largest rise from one state to a later one, between the reactants and the products, among the states that it calculated. In r²SCAN+rVV10 it's from the path's start to the saddle.", "eV": {"r²SCAN+rVV10": 0.44, "rev-vdW-DF2": 0.2, "RPBE": 0.58}, "agreement": "The slab's 2 methods with dispersion span 0.24 eV, or 55% of r²SCAN+rVV10's value.", "zero_point_term_to_add_eV": {"r²SCAN+rVV10": -0.17}}, {"quantity": "adsorption energy", "definition": "The energy of the path's start less that of the reactants apart. It's negative where the gas binds, before it reacts. Only places near the reacting sites were searched.", "eV": {"r²SCAN+rVV10": -0.27, "rev-vdW-DF2": -0.17, "RPBE": 0.17}, "agreement": "The slab's 2 methods with dispersion agree on the sign, and span 0.10 eV, or 37% of r²SCAN+rVV10's value. RPBE, without dispersion, has the opposite sign to r²SCAN+rVV10.", "zero_point_term_to_add_eV": {"r²SCAN+rVV10": 0.0}}, {"quantity": "reaction energy", "definition": "The energy of the path's end less that of the reactants apart. It's negative where the step releases energy. The product is the minimum in which this path ends, and may not be the lowest.", "eV": {"r²SCAN+rVV10": -1.74, "rev-vdW-DF2": -1.59, "RPBE": -0.75}, "agreement": "The slab's 2 methods with dispersion agree on the sign, and span 0.15 eV, or 9% of r²SCAN+rVV10's value. RPBE, without dispersion, has the same sign as r²SCAN+rVV10.", "zero_point_term_to_add_eV": {"r²SCAN+rVV10": -0.19}}, {"quantity": "reaction energy to the lowest product found", "definition": "The energy of splitting into the same fragments, to the lowest product of a separate search over sites and conformers, which a learned potential proposed and DFT relaxed. No path to that product was calculated. This case's series take this value. In it S65 is bonded to F69, F71, F66 and Ag54; F67 is bonded to Ag58, Ag57 and Ag62; F68 is bonded to Ag52, Ag51 and Ag56; F70 is bonded to Ag61, Ag49 and Ag64. r²SCAN+rVV10 chose that product, and in RPBE the record's other one is lower.", "eV": {"r²SCAN+rVV10": -2.17, "rev-vdW-DF2": -1.67, "RPBE": -0.67}, "agreement": "The slab's 2 methods with dispersion agree on the sign, and span 0.50 eV, or 23% of r²SCAN+rVV10's value. RPBE, without dispersion, has the same sign as r²SCAN+rVV10."}], "rate_constants": {"about": "log₁₀ of rates in s⁻¹ over one saddle at one site, by harmonic transition-state theory. Each takes its method's energies, and r²SCAN+rVV10's quantum vibrations of the atoms that the zero-point terms cover, with those under 50 cm⁻¹ raised to that. The spread is that of the methods with dispersion. It isn't the whole error, since tunnelling, other paths, anharmonic motion and the other atoms' entropy are left out. None is given where a barrier is too low for the theory, or from a molecule that the method binds by under 3kT. They haven't been checked against measurements, and aren't rates of growth or etching.", "tables": [{"of": "From the gas over the saddle. It's for a free site and an ideal gas at 1 Torr, and holds while adsorbed molecules mostly desorb again. None is given where they would mostly fill the site.", "rates": [{"celsius": 25, "log10_per_second": {"r²SCAN+rVV10": 2.1, "rev-vdW-DF2": 4.4, "RPBE": -4.8}, "spread_in_decades": 2.3}, {"celsius": 250, "log10_per_second": {"r²SCAN+rVV10": 3.1, "rev-vdW-DF2": 4.4, "RPBE": -0.8}, "spread_in_decades": 1.3}, {"celsius": 600, "log10_per_second": {"r²SCAN+rVV10": 4.0, "rev-vdW-DF2": null, "RPBE": 1.6}}]}, {"of": "From the path's start over the saddle. The molecule can desorb instead, so this doesn't rank gases by how readily they react.", "rates": [{"celsius": 25, "log10_per_second": {"r²SCAN+rVV10": 8.3, "rev-vdW-DF2": null, "RPBE": null}}, {"celsius": 250, "log10_per_second": {"r²SCAN+rVV10": 10.9, "rev-vdW-DF2": null, "RPBE": null}}, {"celsius": 600, "log10_per_second": {"r²SCAN+rVV10": 12.3, "rev-vdW-DF2": null, "RPBE": null}}]}, {"of": "Backwards from the path's end over the saddle.", "rates": [{"celsius": 25, "log10_per_second": {"r²SCAN+rVV10": -20.6, "rev-vdW-DF2": -15.6, "RPBE": -10.7}, "spread_in_decades": 5.0}, {"celsius": 250, "log10_per_second": {"r²SCAN+rVV10": -6.6, "rev-vdW-DF2": -3.8, "RPBE": -1.0}, "spread_in_decades": 2.8}, {"celsius": 600, "log10_per_second": {"r²SCAN+rVV10": 0.8, "rev-vdW-DF2": 2.5, "RPBE": 4.1}, "spread_in_decades": 1.7}]}]}, "states": {"about": "All of these are r²SCAN+rVV10's, unless a key names another method. An atom's number is its place in the cell, and a bonded neighbour is any atom within about 1.3 times the sum of the covalent radii, which at a saddle can be a mere contact. Energies count from the surface before the step, with any arriving gas far away. An imaginary wavenumber is from DFT's curvature along a direction that the optimiser's model gave, so its size is a lower limit. Atoms' moments are Hirshfeld's. Where a molecule has no bound empty level, its LUMO is a state of its box. A d band's centre is taken from 10 eV below the Fermi level to 5 eV above. The dipole is the whole cell's, and is positive where its positive end is on top.", "in_order": [{"state": "the surface before the step", "is": "a minimum", "bonded_neighbours_Å": {"Ag49": "9 Ag at 2.88 to 2.88"}, "bader_charges_e": {"Ag49": -0.02}, "work_function_eV": 4.51, "d_band_centres_from_the_fermi_level_eV": {"Ag49": -4.42}, "dipole_e_Å": 0.0}, {"state": "the arriving gas", "is": "a molecule of SF₆", "lengths_Å": {"F66–S65": 1.57}, "bonded_neighbours_Å": {"S65": "F67 1.57, F71 1.57, F69 1.57, F70 1.57, F66 1.57, F68 1.57", "F66": "S65 1.57"}, "bader_charges_e": {"S65": 4.15, "F66": -0.69}, "homo_lumo_gap_eV": {"r²SCAN+rVV10": 8.23}}, {"state": "the path's start", "is": "a minimum", "energy_eV": -0.27, "lengths_Å": {"F66–S65": 1.58, "Ag49–F66": 4.02}, "bonded_neighbours_Å": {"Ag49": "9 Ag at 2.87 to 2.89", "S65": "F67 1.57, F71 1.57, F68 1.57, F69 1.58, F66 1.58, F70 1.58", "F66": "S65 1.58"}, "bader_charges_e": {"Ag49": 0.0, "S65": 4.13, "F66": -0.71, "sum over the atoms from the gas": -0.07}, "work_function_eV": 4.39, "dipole_e_Å": 0.08}, {"state": "the saddle", "is": "a saddle", "energy_eV": 0.17, "lengths_Å": {"F66–S65": 1.77, "Ag49–F66": 3.62}, "imaginary_wavenumber_per_cm": 328, "bonded_neighbours_Å": {"Ag49": "9 Ag at 2.84 to 2.93", "S65": "F71 1.60, F67 1.60, F68 1.60, F69 1.76, F70 1.76, F66 1.77", "F66": "S65 1.77, Ag50 2.44"}, "bader_charges_e": {"Ag49": 0.11, "S65": 3.1, "F66": -0.6, "sum over the atoms from the gas": -0.68}, "moments_muB": {"cell": 0.59, "Ag49": 0.0, "S65": 0.18, "F66": 0.09}, "work_function_eV": 5.19, "dipole_e_Å": -0.42, "other_bonds_since_the_reactants": "Ag50–F66 and Ag54–F70 formed"}, {"state": "the path's end", "is": "a minimum", "energy_eV": -1.74, "lengths_Å": {"F66–S65": 2.25, "Ag49–F66": 3.9}, "bonded_neighbours_Å": {"Ag49": "F69 2.36, 9 Ag at 2.83 to 2.98", "S65": "F67 1.57, F68 1.57, F71 1.57", "F66": "Ag50 2.36, Ag55 2.36"}, "bader_charges_e": {"Ag49": 0.15, "S65": 2.67, "F66": -0.71, "sum over the atoms from the gas": -1.51}, "work_function_eV": 4.88, "dipole_e_Å": -0.22, "other_bonds_since_the_reactants": "Ag49–F69, Ag50–F66, Ag53–F69, Ag55–F66, Ag58–F70 and Ag59–F70 formed, and S65–F69 and S65–F70 parted"}]}, "structures": {"about": "Positions in Å of the reacting groups and the atoms that hold them, with the vacuum along +z. The minima and saddles are r²SCAN+rVV10's. The slab is periodic in its plane, so two bonded atoms may be printed a cell apart.", "the path's start": "Ag49 -0.01 6.66 13.03; Ag50 -1.45 9.16 13.03; Ag53 2.87 6.66 13.04; Ag54 1.43 9.16 13.03; Ag55 -0.01 11.66 13.04; Ag58 4.31 9.16 13.04; Ag59 2.87 11.66 13.04; S65 -0.01 8.33 17.05; F66 -1.12 8.97 16.13; F67 -1.12 7.69 17.95; F68 -0.01 9.61 17.95; F69 0.00 7.03 16.14; F70 1.11 8.97 16.13; F71 1.11 7.68 17.96", "the saddle": "Ag49 -0.01 6.63 13.02; Ag50 -1.47 9.17 13.02; Ag53 2.89 6.65 13.03; Ag54 1.46 9.17 13.02; Ag55 -0.01 11.67 13.03; Ag58 4.33 9.16 13.04; Ag59 2.88 11.66 13.04; S65 0.01 8.32 16.49; F66 -1.22 9.03 15.44; F67 -1.14 7.67 17.39; F68 0.01 9.65 17.39; F69 0.01 6.90 15.45; F70 1.24 9.03 15.45; F71 1.15 7.66 17.39", "the path's end": "Ag49 -0.05 6.62 13.05; Ag50 -1.50 9.13 13.05; Ag53 2.93 6.62 13.06; Ag54 1.44 9.16 12.95; Ag55 -0.01 11.71 13.05; Ag58 4.38 9.13 13.06; Ag59 2.89 11.71 13.05; S65 1.44 9.16 15.97; F66 -0.22 10.11 14.78; F67 0.30 8.49 16.81; F68 1.44 10.48 16.81; F69 1.44 7.23 14.78; F70 3.10 10.12 14.78; F71 2.58 8.50 16.81"}, "notes_on_the_results": {"doubts": ["By the path's end, S65–F69 and S65–F70 parted too. The search didn't ask for that, and the energies include it.", "The single point of the saddle has a force of 0.23 eV/Å, where the run that made its structure had 0.02. That run had no spin, and the single point has moments."]}, "run_times": ["search for the step's paths with the learned potential PET-MAD and D3(BJ) (71 atoms): 2,211 s on 16 vCPUs (AMD EPYC).", "starts for a second search with the learned potential PET-MAD and D3(BJ) (71 atoms): 236 s on 8 vCPUs (AMD EPYC).", "searches for saddles and their ends with a learned potential, and not DFT (71 atoms): 158 s on one shared H100.", "r²SCAN+rVV10 relaxation, with the learned potential PET-MAD choosing the steps, 10 runs (64 to 71 atoms): 145 to 1,862 s each on 32 vCPUs (AMD EPYC, AMD EPYC 9755, Intel Xeon, Intel Xeon 6975P-C, Intel Xeon Platinum 8488C).", "r²SCAN+rVV10 single point, with a search for lower electronic states, 13 runs (64 to 71 atoms): 547 to 1,093 s each on 32 vCPUs (AMD EPYC, AMD EPYC 9755, Intel Xeon, Intel Xeon Platinum 8488C).", "r²SCAN+rVV10 relaxation of a molecule in the DFT code, with the learned potential PET-MAD choosing the steps (7 atoms): 19 s on 8 vCPUs (AMD EPYC).", "r²SCAN+rVV10 single point of a molecule in the DFT code, with a search for lower electronic states (7 atoms): 17 s on 8 vCPUs (AMD EPYC).", "r²SCAN+rVV10 search for saddles and their ends in the DFT code, with the learned potential PET-MAD choosing the steps (71 atoms): 6,504 s on 32 vCPUs (AMD EPYC 9755).", "rev-vdW-DF2 single point, with a search for lower electronic states, 2 runs (64 to 71 atoms): 408 to 513 s each on 32 vCPUs (AMD EPYC 9755).", "RPBE single point, with a search for lower electronic states, 2 runs (64 to 71 atoms): 384 to 421 s each on 32 vCPUs (AMD EPYC 9755).", "rev-vdW-DF2 single point of a molecule in the DFT code, with a search for lower electronic states (7 atoms): 13 s on 8 vCPUs (AMD EPYC).", "RPBE single point of a molecule in the DFT code, with a search for lower electronic states (7 atoms): 8 s on 8 vCPUs (AMD EPYC).", "rev-vdW-DF2 single points on 3 structures in the DFT code, with a search for lower electronic states (71 atoms): 1,432 s on 32 vCPUs (AMD EPYC 9755).", "RPBE single points on 3 structures in the DFT code, with a search for lower electronic states (71 atoms): 1,290 s on 32 vCPUs (AMD EPYC 9755).", "r²SCAN+rVV10 force constants by finite differences in the DFT code, 4 runs (64 to 71 atoms): 327 to 3,738 s each on 32 vCPUs (AMD EPYC, AMD EPYC 9755, Intel Xeon).", "r²SCAN+rVV10 force constants by finite differences in the DFT code (7 atoms): 94 s on 8 vCPUs (AMD EPYC)."]}